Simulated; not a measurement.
{"formula": "Li7CrN4", "space_group": "P4_2/nmc", "property": "magnetic ordering temperature, exchange couplings and magnons", "method": {"name": "r²SCAN fit to collinear orders' energies, with a classical Monte Carlo", "program": "The DFT code and UppASD 6.0.2", "known_error": "On insulators in our tests, it came within a quarter of the measured ordering temperature for 8 of 17, and was mostly too high."}, "notes": ["The couplings are from the energies of collinear orders, with the relaxed crystal held. 13 runs were made, in cells of up to 48 atoms. The k-meshes have 90 to 180 points.", "The Curie–Weiss temperature is much rougher than an ordering temperature, and can have the wrong sign where couplings compete.", "A coupling's neighbours are the number of such pairs that an atom of its first site has, on average.", "With the same couplings, quantum spins S would have mean-field and Curie–Weiss temperatures (S + 1)/S times as large as these classical ones.", "For Cr, Mn, Fe and Ni, r²SCAN's couplings are about 1.2 to 2.2 times too strong (judging by Alaei et al., arXiv:2504.15764). Classical spins order too low, which partly hides that in the temperature.", "The remaining notes are on the crystal's structure and ground state.", "r²SCAN can choose the wrong magnetic order, or give one to a crystal that really has none."], "caution": "Some of these results are doubtful; see the notes after them.", "structure": {"origin_choice": 2, "cell": {"a": 6.687, "c": 4.804}, "sites": [["Li", "2a", 0.75, 0.25, 0.75], ["Li", "4d", 0.25, 0.25, 0.1599], ["Li", "8f", 0.0128, 0.9872, 0.25], ["Cr", "2b", 0.75, 0.25, 0.25], ["N", "8g", 0.25, 0.524, 0.9571]], "relaxed_in": "r²SCAN", "starting_structure": "a guess, made by putting other elements into another crystal's structure, and relaxing or resizing it with learned potentials"}, "values": {"neel_temperature_K": 11, "mean_field_temperature_K": 16, "curie_weiss_temperature_K": -24, "model_keeps_the_order": true, "magnon_bandwidth_meV": 10, "fastest_magnon_speed_km_per_s": 4.0, "mean_spins_with_what_they_induce_μB": {"Cr": 1.0}, "chief_couplings": [{"pair": "Cr–Cr", "distance_Å": 5.3, "neighbours": 8, "spins": "opposed", "J_meV": -0.64}, {"pair": "Cr–Cr", "distance_Å": 6.69, "neighbours": 4, "spins": "parallel", "J_meV": -0.26}]}, "ground_state": {"method": "r²SCAN", "program": "dft", "energy_above_hull_meV_per_atom": 0, "magnetic_order": "antiferromagnetic"}, "notes_on_the_results": {"notes": ["They are fitted to E = −Σ J e·e over pairs of unit vectors, so a positive J favours parallel spins. There are 4 couplings, out to 8.2 Å, which take in those of longer bonds. Of the couplings, 2 are too small to tell from none, and taken as none. The fit misses the energies by 0.13 meV per spin, where those energies span 5.2 meV per spin. So large a misfit could hide weak couplings that matter, so the results are rough. In this method it is a metal, whose couplings can reach much further than these cells show, so the fit is rougher than an insulator's.", "All of one atom's couplings add up to: Cr +4.04 meV. In such a sum each counts as positive where it favours this order. In the model, parallel spins lie 5.1 meV per spin above this order, with the structure held.", "In the model this order is stable against every small turn, so no spiral, canting or other order lies lower.", "Moments this small change their size as they turn, which the model leaves out, so the temperatures may be wrong by a factor of two or more.", "The magnons are from linear spin-wave theory without anisotropy. The higher magnons would be broadened by the electrons' spin flips. The model holds these small moments at a fixed size, so its magnons may be far off.", "The remaining notes are on the crystal's structure and ground state.", "Calculated moments can open a gap as narrow as this crystal's in one that is really a metal, as r²SCAN's do in TaSe₂, though a real gap may also be wider."]}, "run_times": {"this_property": ["r²SCAN single point, 13 runs (spin-polarised): from 14 s (24 atoms, 180 k-points) to 41 s (48 atoms, 90 k-points) on 16 vCPUs, summing to 5.5 min.", "UppASD, classical Heisenberg Monte Carlo temperature scan with the model's ground state and spin waves (2 spins and 12 couplings per cell, supercells of some thousands of spins): 19 s on 16 vCPUs (AMD EPYC).", "Together these used 93 vCPU-minutes."]}}